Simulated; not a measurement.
{"formula": "RuGa2", "space_group": "Fddd", "property": "point defect", "of": {"defect": "Si on Ga's site"}, "method": {"name": "DD-RSH-CAM supercell at one k-point, with the atoms held where r²SCAN left them after a search in PBEsol, and corrected for its size", "program": "VASP 6.6.1, with our DFT code for the band gap and the permittivities, and pydefect 0.10.1 for the correction", "known_error": "Seventeen donors' levels were 0.19 eV from measured ones on average, but the six deeper than 0.1 eV were 0.4 off and the worst 1.7."}, "notes": ["Charges from +1 to −1 were calculated, in a supercell of 48 atoms whose images lie 9.5 Å apart. There, at one mean-value k-point, away from Γ, VASP relaxed eight defect structures with PBEsol, and then, with r²SCAN, the best at each charge that the defect held. A relaxation stops, often at its first step in the second functional, once it is predicted to gain under 4 meV more in the first or 8 meV in the second, and that gain is counted. One that runs out of steps may have up to 50 meV left. The size correction (after Kumagai and Oba) uses a static permittivity of 39 to 95 by axis.", "Only the nearest neighbours are listed, so longer bonds may be left out.", "A shallow level's depth isn't the hybrid's own, since the model takes its mass and permittivity from the study in r²SCAN.", "The remaining notes are on the crystal's structure and ground state.", "In an intermetallic compound, boride, carbide or silicide of a transition metal, the gap in r²SCAN can be too wide as well as too narrow."], "caution": "Some of these results are doubtful; see the notes after them.", "values": {"host_band_gap_eV": 0.32, "stable_charges": [1, 0], "transition_levels": [{"charges": "+1/0", "above_valence_band_eV": 0.32, "below_conduction_band_eV": 0.0, "kind": "shallow donor"}]}, "structure": {"origin_choice": 2, "cell": {"a": 4.726, "b": 8.186, "c": 8.682}, "sites": [["Ru", "8a", 0.125, 0.125, 0.125], ["Ga", "16f", 0.125, 0.4556, 0.125]], "relaxed_in": "r²SCAN", "starting_structure": "a calculated one from the Materials Project"}, "ground_state": {"method": "r²SCAN", "program": "our DFT code", "energy_above_hull_meV_per_atom": 0, "magnetic_order": "none"}, "notes_on_the_results": {"notes": ["VASP then ran DD-RSH-CAM on two of the defect's structures and on the perfect cell, with the atoms held. Those are the states that were stable in r²SCAN or might become so, and the hybrid hasn't tested any other charge. The valence-band top is the perfect cell's highest level, moved by r²SCAN's step from its k-point to the true top, and the gap of 0.3 eV is DD-RSH-CAM's by our DFT code. DD-RSH-CAM's share of exact exchange falls from 100% at short range to 4% at long range, which is the inverse of the crystal's electronic permittivity, and is half way between at 0.3 Å. Where a band edge is made of d levels whose shell isn't full, DD-RSH-CAM's gap can be far too wide: by 1 to 3 eV in the monoxides from MnO to NiO (Liu et al., 2020, J. Phys.: Condens. Matter 32, 015502). In our tests it is 0.7 eV too wide in TiO₂, whose shell is empty, and in LiCoO₂, whose cobalt has no moment, it is 6.5 eV where HSE06 gives 4.2.", "As the Fermi level rises through the gap, the defect's charge goes from +1 to 0. (+1/0) is shallow: no deeper state of its electron was found, and a hydrogen-like model with a calculated band mass of 2.3 free-electron masses binds it by under 0.01 eV. No negative state was found to be stable in the gap.", "Counting from the valence-band top, the study from r²SCAN's energies, in HSE06's gap of 0.6 eV, has (+1/0) shallow, under 0.01 eV from the conduction-band bottom by a hydrogen-like model.", "At a charge of +1, it has 5 Ru at 2.48 to 2.70 Å and 5 Ga at 2.58 to 2.80 Å, where Ga had 5 Ru at 2.56 to 2.74 Å and 5 Ga at 2.58 to 2.77 Å.", "In DD-RSH-CAM some of the charge is in a band at a charge of 0, so that state is left out.", "This method can miss carriers that trap themselves on low-spin Co in its oxides, so it may miss one on Ru here, and a shallow level may in truth be deep. At a charge of −1 the extra electrons spread widely from each of the search's usual starting structures that settled in PBEsol, whose conduction band lies too low. So four distorted starting structures were relaxed again at a k-point where that band lies 0.18 eV higher. None gave a settled structure with those electrons localised in the gap. A DX centre isn't ruled out.", "These further numbers aren't settled. A state at a charge of 0 isn't counted, since some of the charge is in a band. If it is counted, then by DD-RSH-CAM's own states, at +1 and 0, (+1/0) lies 0.07 eV inside the conduction band. The energy of so spread an electron depends on the cell. At its one k-point, the perfect crystal's lowest empty level lies 0.33 eV above the conduction-band bottom, and the electron gains up to 0.09 eV by exchange with itself."]}, "run_times": {"this_property": ["Our DFT code, r²SCAN DFPT permittivity and Born charges with their ground state (6 atoms, 256 k-points, 11×11×11 k-mesh for the density and further k-points of its own for the field's response): 86 s on 16 vCPUs (AMD EPYC).", "Our DFT code, RPA@r²SCAN dielectric matrix at one q-point with its ground state (6 atoms, 9 k-points, 754 empty bands, 150 eV screening cutoff): 11 s on 4 vCPUs (AMD EPYC).", "Our DFT code, DD-RSH-CAM single point (6 atoms, 6×6×6 k-mesh): 29 s on 16 vCPUs (AMD EPYC).", "Our DFT code, DD-RSH-CAM's screened stand-in single point with band energies (6 atoms, 6×6×6 k-mesh, bands at 5 k-points): 62 s on 16 vCPUs (AMD EPYC).", "Our DFT code, r²SCAN single point (6 atoms, 5×5×5 k-mesh): 5 s on 4 vCPUs (AMD EPYC).", "Our DFT code, HSE06 single point with band energies (6 atoms, 6×6×6 k-mesh, bands at 5 k-points): 66 s on 16 vCPUs (AMD EPYC).", "Our DFT code, r²SCAN single point with band energies (6 atoms, 6×6×6 k-mesh, bands at 4 k-points): 6 s on 4 vCPUs (AMD EPYC).", "Our DFT code, r²SCAN DFPT Γ-point phonons, permittivity and Born charges with their ground state (6 atoms, 256 k-points, 11×11×11 k-mesh for the density and further k-points of its own for the field's response): 62 s on 16 vCPUs (AMD EPYC).", "pydefect, finite-size charge corrections, 8 runs: 2 to 3 s each on 4 vCPUs (AMD EPYC), summing to 22 s.", "Its runs, timed or not, include those on the perfect crystal, and the semilocal search for the defect's structures."]}}